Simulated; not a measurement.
{"formula": "Ba3PtBi3", "space_group": "C2/m", "property": "electric field gradients and quadrupole couplings", "method": {"name": "r²SCAN+rVV10", "program": "dft", "known_error": "These runs use's own PAW data, which differ from the ground state's."}, "notes": ["Spin–orbit coupling is left out, which can move the gradients at and beside Pt and Bi. In our tests it moved some heavy elements' by next to nothing, and Bi's in Bi₂Se₃ by over half.", "We haven't compared a gradient at Pt with measurement, so the known error doesn't cover it."], "caution": "Some of these results are doubtful; see the notes after them.", "structure": {"cell": {"a": 12.694, "b": 4.771, "c": 17.446, "beta": 107.89}, "sites": [["Ba", "4i", 0.0318, 0, 0.2411], ["Ba", "4i", 0.1801, 0, 0.0864], ["Ba", "4i", 0.3881, 0, 0.3968], ["Pt", "4i", 0.3193, 0, 0.6038], ["Bi", "4i", 0.1345, 0, 0.4585], ["Bi", "4i", 0.2468, 0, 0.7417], ["Bi", "4i", 0.4469, 0, 0.0666]], "relaxed_in": "r²SCAN+rVV10", "starting_structure": "a calculated one from the Alexandria database"}, "values": {"sites": {"Ba1": {"Vzz_1e21_V_per_m2": -5.73, "asymmetry": 0.68, "isotope": "137Ba", "quadrupole_coupling_size_MHz": 32.7, "highest_NQR_line_MHz": 17.6}, "Ba2": {"Vzz_1e21_V_per_m2": 5.4, "asymmetry": 0.27, "isotope": "137Ba", "quadrupole_coupling_size_MHz": 30.8, "highest_NQR_line_MHz": 15.6}, "Ba3": {"Vzz_1e21_V_per_m2": 8.34, "asymmetry": 0.17, "isotope": "137Ba", "quadrupole_coupling_size_MHz": 47.6, "highest_NQR_line_MHz": 23.9}, "Pt": {"Vzz_1e21_V_per_m2": 8.4, "asymmetry": 0.97}, "Bi1": {"Vzz_1e21_V_per_m2": 38.1, "asymmetry": 0.77, "Vzz_axis": "at 82° to its shortest bond (to Pt)", "isotope": "209Bi", "quadrupole_coupling_size_MHz": 389, "highest_NQR_line_MHz": 61.5}, "Bi2": {"Vzz_1e21_V_per_m2": 34.4, "asymmetry": 0.09, "Vzz_axis": "towards a neighbouring Pt", "isotope": "209Bi", "quadrupole_coupling_size_MHz": 351, "highest_NQR_line_MHz": 58.4}, "Bi3": {"Vzz_1e21_V_per_m2": 95.1, "asymmetry": 0.01, "Vzz_axis": "towards a neighbouring Bi", "isotope": "209Bi", "quadrupole_coupling_size_MHz": 970, "highest_NQR_line_MHz": 162}}}, "ground_state": {"method": "r²SCAN+rVV10", "program": "dft", "energy_above_hull_meV_per_atom": 58, "magnetic_order": "none"}, "notes_on_the_results": {"notes": ["The gradients are for atoms at rest. Vzz is the tensor's principal value of largest size. A coupling is the size of eQVzz/h, for the isotope's tabulated quadrupole moment Q (Stone, IAEA, INDC(NDS)-0833, 2021, and for Bi arXiv:2503.19488). A site's number counts its element's sites in the structure's order.", "By Löwdin's projections in the DFT code, Bi1's p orbital along the axis of Vzz holds 1.04 electrons, and the two across it 1.17 each on average; Bi2's p orbital along the axis of Vzz holds 1.18 electrons, and the two across it 1.28 each on average; Bi3's p orbital along the axis of Vzz holds 0.92 electrons, and the two across it 1.35 each on average. These counts move charge from anions to cations, so they compare only between sites with like neighbours, and to about 0.03 electron. In our tests such counts followed large changes of a gradient, but not always those of about 10%.", "The gradient at Pt is what is left of large parts that cancel.", "At Ba1, Ba2, Ba3 and Pt, a coarser mesh of k-points may change the gradient by up to a quarter, or by 0.04 × 10²¹ V/m² where it is small.", "Where the asymmetry is near 1, Vzz's sign and axis say little.", "The remaining notes are on the crystal's structure and ground state.", "Spin–orbit coupling takes the ground state's density of states at the Fermi level from 0.38 to 0.48 per eV per atom."]}, "run_times": {"this_property": ["r²SCAN+rVV10 single point with electric field gradients (14 atoms, 432 k-points): 49 s on 16 vCPUs (Intel Xeon).", "r²SCAN+rVV10 single point with electric field gradients on a coarser k-mesh as a check (14 atoms, 216 k-points): 2.1 min on 4 vCPUs (Intel Xeon).", "r²SCAN+rVV10 single point (14 atoms, 216 k-points): 37 s on 16 vCPUs (Intel Xeon).", "Together these used 31 vCPU-minutes."]}}